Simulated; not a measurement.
{"subject": "Segregation of Ge in place of Al to the Σ3 (111)[1-10] symmetric tilt boundary of NiAl (CsCl type)", "series": ["Guests in place of Al at the Σ3 (111)[1-10] symmetric tilt boundary of NiAl (CsCl type), in which the guest changes", "Ge in place of Al at the grain boundaries of NiAl (CsCl type), in which the boundary changes"], "method": "Plane-wave PAW r²SCAN, at a cutoff of 480 eV, with no spin–orbit coupling, zero-point energy or entropy. The periodic cell has 128 sites and one guest for every 0.57 nm² of the boundary, 8.1 Å from its images. Its size is fixed, and its second boundary, whose atoms are held, is 13.6 Å away. The learned potential PET-MAD proposed forms at the boundary from 30 starts. r²SCAN relaxed 3 of those forms, mostly the likeliest to be lowest. The perfect crystal, in a cell of 128 sites, was searched likewise. Throughout, the perfect crystal included, the guest replaces one Al atom. It may prefer another sort of site, which isn't compared here. A guest beside a vacancy wasn't tried, and a large one may lie lower there. Relaxations ran to 0.015 eV/Å, looser than the program's default, on 6 k-points with a Gaussian smearing of 0.25 eV. Each energy is a single point on 35 k-points, at a smearing of 0.15 eV, with a search for lower electronic states, extrapolated to no smearing. In those the program solves a few k-points and interpolates to the rest, which isn't its default, and the search's trials take a coarser mesh. The other cells' meshes are about as dense. The other methods are such single points on r²SCAN's lowest structures, scaled to their own volume of NiAl: PBEsol (360 eV, lengths × 0.9993) and RPBE (360 eV, lengths × 1.0186). Neighbours are an element's atoms up to 1.25 times as far as its nearest. A segregation energy is a form's energy less that of the guest's lowest form in the perfect crystal, so a negative one means that the boundary binds it. Whether the guest would dissolve or precipitate isn't tested.", "known_errors": "In our tests on 6 cases in conducting compounds, twice the area moved the lowest segregation energy by 0.03 eV on average (3% of the mean size, and at most 0.05 eV), and the change in the work of separation by 0.02 eV on average (2% of the mean size, and at most 0.03 eV). Harder searches on other potentials found a form over 0.05 eV lower, in the bulk or at the boundary, in 1 of 20 random cases, and on the faces in 1 of 20. The wider cells were of NiAl, RuAl and TiN, the searches were in those, ZrN and TaN, and neither had a silicide or an antisite.", "lab_check": "Too few measurements could be compared to pass or fail our segregation energies in conducting compounds. Against the only one, a loosely measured free energy in NiAl, r²SCAN bound the guest too strongly, by 438% of the measured size.", "clean_boundary": {"method": "r²SCAN", "crystal": "CsCl type", "sigma": 3, "disorientation_deg": 60.0, "energy_J_m2": 0.834, "excess_volume_A": 0.34, "work_of_separation_J_m2": 3.69, "roomiest_hole_radius_A": 1.94, "roomiest_hole_radius_in_the_bulk_A": 1.6, "repeat_in_coincidence_cells": 1, "found_by": "A search of 665 trials on interatomic potentials, ranked by the learned PET-MAD, varied the grains' slide, the boundary's number of atoms and its repeat, at the crystal's composition. r²SCAN relaxed the lowest candidates, and this is the lowest of those that ended soundly, or the simplest that ties with it."}, "in_the_perfect_crystal": [{"form": "in place of Al", "r²SCAN": {"site_without_the_guest": {"neighbours": "8 Ni at a mean 2.48 Å and 6 Al at a mean 2.86 Å", "Voronoi_volume_A3": 11.7}, "guest_to_neighbours_A": {"Ni": [2.45, 2.45, 2.45, 2.45, 2.45, 2.45, 2.45, 2.45], "Al": [2.9, 2.9, 2.9, 2.9, 2.9, 2.9]}, "guest_Voronoi_volume_A3": 11.6, "largest_move_of_the_host_A": 0.03, "guest_Bader_charge_e": -0.14}}], "at_the_boundary": [{"form": "in place of Al, 1.8 Å from the plane", "such_places_per_nm2": 14.08, "r²SCAN": {"site_without_the_guest": {"neighbours": "7 Ni at a mean 2.46 Å and 7 Al at a mean 3.01 Å", "Voronoi_volume_A3": 12.8}, "guest_to_neighbours_A": {"Ni": [2.37, 2.38, 2.38, 2.46, 2.46, 2.46, 2.49], "Al": [2.93, 2.93, 2.94, 2.98, 2.99, 2.99, 3.57]}, "guest_Voronoi_volume_A3": 12.6, "largest_move_of_the_host_A": 0.06, "guest_Bader_charge_e": -0.06, "segregation_energy_eV": -0.32}}, {"form": "in place of Al, 3.5 Å from the plane (the tightest site)", "such_places_per_nm2": 14.08, "r²SCAN": {"site_without_the_guest": {"neighbours": "8 Ni at a mean 2.47 Å and 6 Al at a mean 2.88 Å", "Voronoi_volume_A3": 11.6}, "guest_to_neighbours_A": {"Ni": [2.31, 2.41, 2.43, 2.43, 2.43, 2.51, 2.52, 2.52], "Al": [2.84, 2.84, 2.85, 2.98, 2.98, 2.99]}, "guest_Voronoi_volume_A3": 11.5, "largest_move_of_the_host_A": 0.06, "guest_Bader_charge_e": -0.15, "segregation_energy_eV": -0.17}}, {"form": "in place of Al, on the plane (the roomiest site)", "such_places_per_nm2": 7.04, "r²SCAN": {"site_without_the_guest": {"neighbours": "8 Ni at a mean 2.61 Å and 6 Al at a mean 2.93 Å", "Voronoi_volume_A3": 14.0}, "guest_to_neighbours_A": {"Ni": [2.6, 2.6, 2.6, 2.6, 2.6, 2.6, 2.6, 2.6], "Al": [2.96, 2.97, 2.97, 2.97, 2.97, 2.97]}, "guest_Voronoi_volume_A3": 14.1, "largest_move_of_the_host_A": 0.05, "guest_Bader_charge_e": -0.12, "segregation_energy_eV": -0.13}}], "lowest_form": {"segregation_energy_eV": {"r²SCAN": -0.32, "PBEsol": -0.29, "RPBE": -0.31}, "agreement": "The methods agree on the sign. In r²SCAN, PBEsol and RPBE the boundary binds the guest. They span 0.03 eV, or 9% of the largest."}, "cohesion": {"method": "The cell is parted at the weakest cut that was found for the clean boundary (others may be as weak) by 13 Å of vacuum, with a dipole correction, and relaxed. The change in the work of separation is the guest's energy on the faces less that in its lowest form at the boundary (Rice and Wang's measure), so a positive one strengthens it and a negative one embrittles it. This is ideal brittle parting, with no plasticity, and it matters only as far as the guest gathers there. r²SCAN relaxed 2 of the potential's forms on the faces.", "lab_check": "Too few measurements could be compared to pass or fail our changes to cohesion in conducting compounds. r²SCAN had the right sign for 0 of 2 guests that mechanical tests find to strengthen NiAl's boundaries, or for 2 of 2 with the guest left where the cut finds it. No other compound was checked.", "doubts": ["Some of these results are doubtful; see the notes after them."], "with_the_guest_in_its_lowest_form_on_or_just_under_either_face": {"form": "in place of Al, in the outermost plane of a face that ends in Al", "r²SCAN": {"site_without_the_guest": {"neighbours": "4 Ni at a mean 2.48 Å and 3 Al at a mean 2.79 Å"}, "guest_to_neighbours_A": {"Ni": [2.49, 2.5, 2.5, 2.5], "Al": [2.83, 2.83, 2.83]}, "largest_move_of_the_host_A": 0.04, "guest_Bader_charge_e": -0.12, "change_in_work_function_eV": 0.13, "segregation_energy_eV": -1.26}, "change_in_work_of_separation_eV_per_guest": {"r²SCAN": -0.93, "PBEsol": -0.83, "RPBE": -0.99}, "at_this_coverage": {"r²SCAN": {"J_m2": -0.26, "percent_of_the_clean_work": -7.1}}, "agreement": "The methods agree on the sign. In r²SCAN, PBEsol and RPBE it lowers the work of separation of the boundary. They span 0.16 eV, or 16% of the largest."}, "with_the_guest_left_where_that_cut_finds_it": {"form": "in place of Al, 0.4 Å beneath the outermost plane of a face that ends in Ni, though open to the vacuum", "r²SCAN": {"site_without_the_guest": {"neighbours": "7 Ni at a mean 2.45 Å and 3 Al at a mean 2.93 Å"}, "guest_to_neighbours_A": {"Ni": [2.33, 2.33, 2.33, 2.49, 2.49, 2.49, 2.57], "Al": [3.03, 3.03, 3.03]}, "largest_move_of_the_host_A": 0.07, "guest_Bader_charge_e": 0.01, "change_in_work_function_eV": -0.02, "segregation_energy_eV": -1.16}, "change_in_work_of_separation_eV_per_guest": {"r²SCAN": -0.84, "PBEsol": -0.75, "RPBE": -0.75}, "at_this_coverage": {"r²SCAN": {"J_m2": -0.24, "percent_of_the_clean_work": -6.4}}, "agreement": "The methods agree on the sign. In r²SCAN, PBEsol and RPBE it lowers the work of this parting, which isn't the easiest. They span 0.09 eV, or 11% of the largest."}, "notes_on_the_results": {"doubts": ["So its faces are metastable, and the value of a guest that disturbs them is unsure by up to about 0.7 eV."]}}, "structure": {"about": "The lowest form at the boundary, relaxed in r²SCAN, in Å, from the guest outwards. The boundary is normal to z.", "cell": [[8.1, 0.0, 0.0], [4.05, 7.015, 0.0], [0.0, 0.0, 27.127]], "atoms": "Ge 0.00 0.00 0.00; Ni -1.99 -1.15 0.61; Ni 0.00 2.29 0.61; Ni 1.99 -1.15 0.61; Ni 2.02 1.17 -0.78; Ni -2.02 1.17 -0.78; Ni 0.00 -2.33 -0.78; Ni -0.01 0.00 -2.49; Al 0.00 2.36 -1.74; Al 2.04 -1.18 -1.74; Al -2.05 -1.18 -1.74; Al 2.04 1.18 1.83; Al -2.05 1.18 1.83; Al 0.00 -2.36 1.83; Al 0.00 0.00 3.57; Ni 0.00 2.35 2.99; Ni -2.03 -1.17 2.99; Ni 2.03 -1.17 2.99; Al 2.02 1.16 -3.31; Al -2.03 -3.51 0.05; Al -4.05 0.00 0.05; Al -2.03 1.16 -3.31; Al -0.01 -2.34 -3.31; Ni 4.05 2.34 0.63; Ni -4.05 -2.34 -0.76; Ni 2.02 3.50 -2.49; Ni 4.04 0.00 -2.49; Ni -0.01 2.33 -4.18; Ni 2.02 -1.17 -4.18; Ni -2.03 -1.17 -4.18; Al 4.05 2.34 -1.71; Ni 2.02 1.17 4.39; Ni -2.02 1.17 4.39; Ni 0.00 -2.34 4.39; Al -0.01 0.00 -4.98; Al -4.05 -2.34 1.80; Al 2.02 3.51 3.58; Al -2.02 3.51 3.58; Al -4.05 0.00 3.58; Ni 4.05 2.34 3.00; Al -4.06 -2.34 -3.32; Al 0.00 2.33 5.33; Al 2.02 -1.17 5.33; Al -2.03 -1.17 5.33; Ni -0.01 0.00 6.10; Ni 2.02 1.16 -5.78; Ni -0.01 -2.34 -5.78; Ni -2.03 1.16 -5.78; Ni 4.04 2.33 -4.17; Al 2.02 3.50 -4.98; Al 4.04 0.00 -4.98; Ni -4.05 -2.34 4.39; Al -6.07 -3.51 0.05; Al -0.01 2.33 -6.65; Al 2.01 -1.17 -6.65; Al -2.03 -1.17 -6.65; Al 4.05 2.34 5.34; Al 2.02 1.16 6.92; Al -2.03 1.16 6.92; Al -0.01 -2.34 6.92; Ni 4.04 -0.01 6.10; Ni 2.02 3.51 6.10; Ni 6.06 3.50 -2.49; Ni -4.06 -2.34 -5.79; Ni -0.01 -0.01 -7.48; Al 4.04 2.33 -6.64; Ni -0.01 2.33 7.78; Ni 2.02 -1.17 7.79; Ni -2.03 -1.17 7.79; Al -4.06 -2.34 6.93; Ni 2.01 3.50 -7.47; Ni 4.04 -0.01 -7.47; Al 2.01 1.16 -8.24; Al -2.04 1.16 -8.24; Al -0.01 -2.35 -8.24; Al -0.01 0.00 8.59; Al 6.07 3.50 -4.98; Ni 4.04 2.33 7.79; Ni 6.07 3.51 6.10; Ni -0.02 2.33 -9.18; Ni 2.01 -1.18 -9.18; Ni -2.04 -1.18 -9.18; Al -4.06 -2.35 -8.24; Al 4.04 0.00 8.59; Al 2.02 3.50 8.59; Ni 2.02 1.16 9.40; Ni -2.03 1.16 9.40; Ni -0.01 -2.34 9.40; Al -0.02 -0.01 -10.00; Ni 6.06 3.50 -7.47; Ni 4.03 2.33 -9.18; Ni -4.06 -2.34 9.40; Al -0.01 2.33 10.26; Al 2.02 -1.17 10.26; Al -2.03 -1.17 10.26; Al 2.01 3.50 -10.00; Al 4.03 -0.01 -10.00; Ni 2.01 1.16 -10.58; Ni -2.04 1.16 -10.58; Ni -0.02 -2.35 -10.58; Ni -0.01 -0.01 11.08; Al 6.07 3.50 8.59; Al 4.04 2.33 10.26; Ni -4.07 -2.35 -10.58; Ni 2.01 3.50 11.08; Ni 4.04 -0.01 11.08; Al -0.02 2.33 -11.76; Al 2.01 -1.18 -11.76; Al -2.04 -1.18 -11.76; Al 2.01 1.16 11.85; Al -2.04 1.16 11.85; Al -0.01 -2.34 11.85; Al 6.06 3.50 -10.00; Al 4.03 2.33 -11.76; Al -4.06 -2.35 11.85; Ni -0.02 2.33 12.79; Ni 2.01 -1.18 12.79; Ni -2.04 -1.18 12.79; Ni 6.06 3.50 11.08; Ni 2.01 1.16 -12.94; Ni -2.04 1.16 -12.94; Ni -0.02 -2.35 -12.94; Al -0.02 -0.01 -13.52; Ni 4.03 2.33 12.79; Ni -4.07 -2.35 -12.94; Al 2.01 3.50 -13.52; Al 4.03 -0.01 -13.52; Al 6.06 3.50 -13.52"}, "run_times": ["relaxations with the learned potential PET-MAD, which propose the guest's sites, 3 runs (128 atoms): 44 to 73 s each on 16 vCPUs (AMD EPYC, Intel Xeon).", "r²SCAN relaxation, 11 runs (128 atoms): 86 to 238 s each on 8 vCPUs (AMD EPYC, AMD EPYC 9755, Intel Xeon 6975P-C, Intel Xeon Platinum 8488C).", "r²SCAN single point, with a search for lower electronic states, in the DFT code (128 atoms): 30 s on one H200.", "r²SCAN single point, with a search for lower electronic states, in the DFT code, 6 runs (128 atoms): 35 to 57 s each on one H100.", "PBEsol stresses of the perfect crystal, for its lattice, in the DFT code (2 atoms): 5 s on 16 vCPUs (AMD EPYC).", "PBEsol single point, with a search for lower electronic states, in the DFT code, 4 runs (128 atoms): 19 to 26 s each on one H100.", "PBEsol single point, with a search for lower electronic states, in the DFT code, 3 runs (128 atoms): 56 to 229 s each on 16 vCPUs (AMD EPYC).", "RPBE stresses of the perfect crystal, for its lattice, in the DFT code (2 atoms): 7 s on 16 vCPUs (AMD EPYC).", "RPBE single point, with a search for lower electronic states, in the DFT code, 4 runs (128 atoms): 19 to 26 s each on one H100.", "RPBE single point, with a search for lower electronic states, in the DFT code, 3 runs (128 atoms): 88 to 307 s each on 16 vCPUs (AMD EPYC).", "r²SCAN single point, with a search for lower electronic states, in the DFT code, 2 runs (128 atoms): 340 to 510 s each on 16 vCPUs (AMD EPYC)."]}